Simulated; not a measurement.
{"fragment": "Mo(acac)3", "formula": "MoC15H21O6", "covered_by": "CH3*, 8 in the cell, or 4.6 a nm²", "abbreviations": {"acac": "acetylacetonate, C5H7O2"}, "face": "Mo(110)", "about": "Part of a network of reactions for the thermal atomic layer deposition of Mo on itself. The slab was cut from the crystal at rev-vdW-DF2's lattice (a = 3.149 Å), and is 6.7 Å thick, with its lowest 50% of atoms held. In rev-vdW-DF2's tests of this slab with Cl, CO and an adatom, a finer k-mesh than the energies' moved an energy of adsorption by up to 0.03 eV (1.5%), a wider cell (where the site was the same) by 0.02 eV (0.8%), and more held layers by 0.02 eV (0.9%), where the percentages are of those energies' mean size. ", "method": "Plane-wave PAW DFT in our DFT code. rev-vdW-DF2 made the structures and vibrations, from starts that learned potentials proposed, and r²SCAN+rVV10, optB88-vdW and RPBE are single points on those structures. optB88-vdW is close kin to rev-vdW-DF2, so their agreement shows little. RPBE has no dispersion, so it binds large fragments too weakly, to the slab and to each other. A star marks what is adsorbed. Energies are electronic, with no zero-point energy unless they say so. PET-MAD ran with D3 dispersion. The slab is Mo100, with its lowest 50 atoms held, in a cell of 1.75 nm² by 27.5 Å, with a dipole correction. Its k-mesh is 2×2 shifted for structures and 3×3 for energies, which are extrapolated from a Gaussian smearing of 0.2 eV. Each energy had a search for lower electronic states. rev-vdW-DF2's also tested for a magnet, and the other methods have spin only where it found one. In a bond or a structure the slab's atoms are marked (s) and the layer's (l), and z is from the slab's highest atom under the layer alone. Atoms count as bonded within 1.22 times the sum of their covalent radii plus 0.1 Å, and hollows of different stacking aren't told apart. Wavenumbers are with the slab held still, so by the reduced mass the stretch of a bond to one of its atoms is too low, by up to about half where that atom is much the lighter. The layer is held still too, so the stretch of a heavy atom's bond to one of its light atoms can be several times too low. The layer's copies are spectators, and whatever the equation names is added to them. Every structure has that same count, which stay whole on the slab but are arranged anew, and its energy is taken against the layer alone, as its own search arranged it, which needn't be the lowest way. What is added can squeeze the spectators into the rest of a small cell, which can cost more than on a wide face at this coverage. Only a metal atom that is added, bare or in a complex, may bond to spectators, and not if one of its ligands is their like. Any other bond to one counts as another species, and so as another step. Whether such a layer would form, or last at a process's temperature, isn't tested here.", "the_layer_alone_in_rev-vdW-DF2": {"copies_by_their_bonds": {"C to 3 Mo": 8}}, "known_errors": ["Against 9 binding energies of H, O and small molecules on Ru, Rh and Ir, derived from measurements, the mean absolute error was 0.33 eV (29% of the mean size) in rev-vdW-DF2, 0.49 (43%) in r²SCAN+rVV10, 0.33 (29%) in optB88-vdW and 0.29 (25%) in RPBE. In rev-vdW-DF2, all of them were too strong. RPBE's error is mostly that of NH₃ and two alkanes, which it binds too weakly or not at all. In rev-vdW-DF2, 7 differences between them of over 0.2 eV (0.61 on average) were 25% off, and 100% had the right sign. So rev-vdW-DF2 missed our pass mark (0.2 eV and 25%, with differences under 50% off and 85% right in sign). Trends between faces are barely tested. No measured case had a halogen, a precursor or a large ligand, or was on Mo or a compound.", "In all 26 whole reactions that were checked against tabulated enthalpies (of metal halides, carbonyls and RuO₄), all four methods put the way from the gaseous precursor to the film too far uphill, by a mean 1.6 to 1.9 eV a molecule (47% to 57% of the mean size). Their spread doesn't show this error, and how it's shared among the steps is unknown.", "That check is of clean faces. Among spectators only two values were checked, water's binding among O on Ru and CO's barrier to burning among O on Rh (with 0.44 of a layer, against the measured 0.5), and the mean absolute error was 0.18 eV (20% of the mean size) in rev-vdW-DF2, 0.33 (37%) in r²SCAN+rVV10, 0.18 (21%) in optB88-vdW and 0.27 (30%) in RPBE. These are too few for a pass.", "A lower arrangement may exist. A fragment that is no step's reactant has seldom had such a start.", "Of 161 random states and tops on covered faces, a search twice as long from another seed found one lower by over 0.1 eV for 29 (18%), by 1.12 eV at most, and only a higher one for 25. It found one for 1 of the 2 that had none.", "In 14 random cases with no spin in the narrower cells, VASP's r²SCAN+rVV10 gave the saddles' heights over their two ends within 0.008 eV of this program's on average (1.0% of their mean size), and 0.04 eV at worst."], "search": "The learned potential PET-MAD relaxed 56 starts, and then 32 changes to the lowest. The starts brought the free molecule down onto the layer or into a hole in it, or took its poses from the clean face, so a lower form may lie behind a barrier. Another learned potential relaxed the lowest again. DFT relaxed 4 of the proposed structures.", "reaction": "Mo(acac)3(g) → Mo(acac)3*", "its_energy_eV": {"covered": {"rev-vdW-DF2": -3.38, "r²SCAN+rVV10": -3.52, "optB88-vdW": -3.47, "RPBE": 1.99, "range": "5.51 eV, 178% of their mean size (0.14 eV without RPBE)", "signs": "differ, but only by RPBE's"}, "clean": {"rev-vdW-DF2": -6.83, "r²SCAN+rVV10": -7.29, "optB88-vdW": -6.5, "RPBE": -1.99}}, "rise_from_the_clean_face_eV": {"rev-vdW-DF2": 3.45, "r²SCAN+rVV10": 3.76, "optB88-vdW": 3.04, "RPBE": 3.98, "range": "0.94 eV, 26% of their mean size (0.72 eV without RPBE)", "signs": "agree"}, "in_rev-vdW-DF2": {"bonded": "Mo to 4 Mo; C to 1 Mo (×4); H to 1 Mo (×2); C to 3 Mo (×2); O to 1 Mo (×5)", "bonded_on_the_clean_face": "Mo to 4 Mo; H to 1 Mo (×3); C to 2 Mo; O to 1 Mo (×5); C to 1 Mo (×5); C to 3 Mo (×2)", "bonds_to_the_slab_Å": {"Mo1–Mo(s)": [2.59, 2.62, 2.84, 3.1], "C2–Mo(s)": [2.55], "H3–Mo(s)": [2.03], "C6–Mo(s)": [2.42, 2.6, 2.6], "O7–Mo(s)": [2.1], "C8–Mo(s)": [2.42], "O15–Mo(s)": [2.32], "O21–Mo(s)": [2.07], "C22–Mo(s)": [2.37], "C24–Mo(s)": [2.4, 2.55, 2.65], "C25–Mo(s)": [2.57], "H28–Mo(s)": [2.04], "O29–Mo(s)": [2.07], "O43–Mo(s)": [2.3]}, "own_bonds_Å": {"C2–H3": 1.15, "C2–C6": 1.52, "Mo1–O7": 2.1, "C6–O7": 1.42, "C6–C8": 1.48, "C8–C10": 1.39, "C10–C11": 1.5, "Mo1–O15": 2.08, "C10–O15": 1.33, "C16–C20": 1.51, "C20–O21": 1.3, "C20–C22": 1.41, "C22–C24": 1.48, "C24–C25": 1.51, "C25–H28": 1.15, "Mo1–O29": 2.06, "C24–O29": 1.4, "C30–C34": 1.51, "Mo1–O35": 2.12, "C34–O35": 1.28, "C34–C36": 1.4, "C36–C38": 1.4, "C38–C39": 1.5, "Mo1–O43": 2.11, "C38–O43": 1.31}, "bader_charge_e": -2.33, "bader_charges_e": {"Mo1": 1.38, "C2": -0.04, "C6": 0.22, "O7": -1.07, "C8": -0.16, "C10": 0.6, "C11": 0.02, "O15": -1.16, "C16": 0.01, "C20": 0.7, "O21": -1.14, "C22": -0.18, "C24": 0.26, "C25": -0.04, "O29": -1.1, "C30": 0.02, "C34": 0.74, "O35": -1.14, "C36": -0.05, "C38": 0.67, "C39": -0.0, "O43": -1.16}, "work_function_eV": {"the_layer_alone": 3.69, "with_it": 3.12}, "wavenumbers_cm-1": "31 69 92 96 102 109 112 114 116 140 141 141 146 158 175 179 198 209 214 218 222 225 236 244 245 253 262 267 270 278 287 301 333 346 362 378 410 412 415 423 441 443 486 494 515 518 557 563 566 576 621 625 643 657 767 781 804 845 859 889 912 914 916 920 924 983 985 985 991 991 997 1007 1011 1025 1041 1054 1067 1133 1139 1178 1186 1187 1253 1293 1298 1330 1334 1335 1342 1347 1363 1372 1375 1378 1405 1406 1416 1417 1420 1423 1424 1430 1452 1478 1480 1514 1529 1540 2342 2373 2902 2920 2925 2940 2944 2946 2973 2985 2988 2994 2995 3011 3011 3029 3041 3053 3059 3080 3088", "to_the_nearest_spectators_Å": ["H9–H(l) 1.81", "H23–H(l) 1.84", "H3–H(l) 2.13"], "structure_Å": "Mo1 0.00 0.00 2.02; C2 2.63 -3.50 2.55; H3 3.41 -3.95 1.83; H4 2.32 -4.35 3.17; H5 3.22 -2.79 3.15; C6 1.43 -2.77 1.96; O7 1.59 -1.37 2.08; C8 0.15 -3.32 2.46; H9 0.28 -4.25 3.01; C10 -1.02 -2.65 2.81; C11 -1.81 -3.13 3.98; H12 -1.35 -2.71 4.89; H13 -2.85 -2.79 3.95; H14 -1.79 -4.23 4.08; O15 -1.43 -1.49 2.29; C16 1.01 5.44 3.74; H17 0.57 4.96 4.63; H18 0.34 6.27 3.46; H19 1.99 5.84 4.02; C20 1.08 4.40 2.66; O21 -0.05 4.07 2.11; C22 2.30 3.74 2.40; H23 3.14 4.08 3.00; C24 2.35 2.33 1.96; C25 3.44 1.49 2.58; H26 4.13 2.10 3.19; H27 3.00 0.69 3.19; H28 4.14 0.92 1.86; O29 1.08 1.75 2.04; C30 0.13 0.36 6.41; H31 1.19 0.67 6.49; H32 -0.46 0.93 7.14; H33 0.10 -0.71 6.66; C34 -0.34 0.56 4.99; O35 0.30 -0.11 4.11; C36 -1.42 1.43 4.74; H37 -1.87 1.90 5.61; C38 -2.02 1.75 3.52; C39 -3.23 2.65 3.55; H40 -2.99 3.59 4.07; H41 -3.57 2.87 2.53; H42 -4.05 2.16 4.10; O43 -1.63 1.31 2.35; Mo(s) 0.79 1.48 0.00; Mo(s) 1.69 -1.07 0.00; Mo(s) -1.92 1.46 0.08; Mo(s) -1.13 -1.20 0.01; Mo(s) 2.57 -3.67 0.01; Mo(s) -0.12 -3.69 0.08; Mo(s) -0.10 4.05 0.04; Mo(s) 2.56 4.03 0.07; Mo(s) 3.51 1.51 0.02; H(l) -0.04 -5.94 2.43; H(l) 4.76 4.65 2.34; H(l) 5.47 -4.16 2.35"}, "run_times": ["a search for a fragment's layers with the learned potential PET-MAD (188 atoms): 8,677 s on 16 vCPUs (Intel Xeon).", "anneals by molecular dynamics, and relaxations with a learned potential, and not DFT (132 atoms): 119 s on one shared H100.", "relaxations with a learned potential, and not DFT, 2 runs (132 to 175 atoms): 1 to 2 s each on one shared H100.", "rev-vdW-DF2 relaxation of a slab in our DFT code, 8 runs (132 to 175 atoms): 136 to 3,082 s each on 16 vCPUs (AMD EPYC, Intel Xeon).", "rev-vdW-DF2 single point on a slab in our DFT code, with a search for lower electronic states, 3 runs (132 atoms): 72 to 469 s each on 16 vCPUs (AMD EPYC, Intel Xeon).", "a search for a fragment's poses with the learned potential PET-MAD (143 atoms): 2,936 s on 16 vCPUs (AMD EPYC).", "a search for a fragment's poses among spectators with the learned potential PET-MAD (175 atoms): 3,274 s on 16 vCPUs (AMD EPYC).", "a run of our DFT code that needed more memory, 3 runs (132 to 175 atoms): 222 to 1,012 s each on 16 vCPUs (AMD EPYC, Intel Xeon).", "rev-vdW-DF2 single point on a slab in our DFT code, with a search for lower electronic states, 4 runs (132 to 175 atoms): 373 to 703 s each on 32 vCPUs (AMD EPYC, Intel Xeon).", "r²SCAN+rVV10 single point on a slab in our DFT code, with a search for lower electronic states, 3 runs (132 to 175 atoms): 299 to 725 s each on 16 vCPUs (AMD EPYC, Intel Xeon).", "optB88-vdW single point on a slab in our DFT code, with a search for lower electronic states, 3 runs (132 to 175 atoms): 116 to 380 s each on 16 vCPUs (AMD EPYC, Intel Xeon).", "RPBE single point on a slab in our DFT code, with a search for lower electronic states, 3 runs (132 to 175 atoms): 134 to 269 s each on 16 vCPUs (AMD EPYC, Intel Xeon).", "rev-vdW-DF2 force constants of an adsorbate by finite differences in our DFT code, 8 runs (175 atoms): 1,362 to 4,717 s each on 16 vCPUs (AMD EPYC, Intel Xeon).", "rev-vdW-DF2 relaxation with a molecule's height held in our DFT code, with the learned potential PET-MAD choosing the steps, 2 runs (175 atoms): 3,873 to 4,513 s each on 16 vCPUs (Intel Xeon).", "r²SCAN+rVV10 single point on a slab in our DFT code, with a search for lower electronic states (175 atoms): 462 s on 32 vCPUs (AMD EPYC).", "optB88-vdW single point on a slab in our DFT code, with a search for lower electronic states (175 atoms): 273 s on 32 vCPUs (AMD EPYC).", "RPBE single point on a slab in our DFT code, with a search for lower electronic states (175 atoms): 725 s on 32 vCPUs (Intel Xeon)."]}